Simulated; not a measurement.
{"formula": "ZnSnSbP", "space_group": "I2_12_12_1", "property": "lattice thermal conductivity", "of": {"temperature_K": 300}, "method": {"name": "the phonons' Boltzmann equation with three-phonon, four-phonon and isotope scattering, and wave-like tunnelling between branches, on forces from r²SCAN+rVV10", "program": "The DFT code, phono3py 4.13 and FourPhonon 1.3, with our own scripts for the force constants", "known_error": "In our test of r²SCAN near 300 K on 44 crystals that are bonded in three dimensions, it lay typically 13% above single crystals' measured values and 50% above polycrystals', and one in ten was off by a factor of 2."}, "notes": ["Sb and P are ordered here on sites with like surroundings, over which a real sample may mix them at random. The conductivity is the ordered model's. Scattering by disorder is left out, so the disordered alloy's may be several times lower, above all where it mixes unlike masses.", "The conductivity is a mean over directions, for the perfect lattice as it is at 0 K, whether or not that survives to this temperature.", "The force constants were fitted to the forces in 178 randomly displaced supercells, without the long-range forces of Born charges, for which the crystal's gap in r²SCAN+rVV10 is too narrow.", "The strongest bonds set the cubic forces' share, which says little of a loosely held atom.", "The carriers' medians are weighted by the heat that each mode carries, and that of the free path needn't be the product of the other two. These medians follow whichever modes still carry the heat, so more scattering can raise them.", "Branches are counted from the lowest at each wavevector.", "The phonons' mesh has 1,210 wavevectors, and a listed mode's share of the heat is that of all its equivalent wavevectors together. The modes nearest Γ also stand for the longer waves that the mesh misses, so their shares, and those of the lowest frequencies, depend on the mesh.", "Tunnelling between branches is in the conductivity, and is left out of the shares of the heat and of the medians.", "The grains' walls are taken to scatter every phonon. The values by axis within one grain have the bulk crystal's tunnelling.", "Wavevectors q are in the reciprocal axes of the conventional cell.", "The values leave out spin–orbit coupling.", "The remaining notes are on the crystal's structure and ground state.", "The ground state's two gaps alone don't show whether spin–orbit coupling has inverted the bands.", "With spin–orbit coupling a gap in r²SCAN+rVV10 is usually too narrow, unless the bands are inverted, so it needn't be nearer the real one than the gap without."], "caution": "The crystal's structure or ground state is in some doubt; see the notes after the results.", "values": {"conductivity_W_per_m_K": 13, "conductivity_by_axis_W_per_m_K": {"a": 13, "b": 15, "c": 11}, "isotopically_pure_conductivity_W_per_m_K": 13, "conductivity_in_100_nm_grains_W_per_m_K": 5.3, "conductivity_by_axis_within_one_100_nm_grain_W_per_m_K": {"a": 5.7, "b": 6.1, "c": 4.2}, "frequency_below_which_heat_is_carried_in_100_nm_grains_cm-1": {"50%": 53, "90%": 108}, "percent_of_heat_by_the_lowest_three_branches_in_100_nm_grains": 59, "lattice_thermal_diffusivity_mm2_per_s": 8.7, "isochoric_heat_capacity_MJ_per_m3_K": 1.46, "heat_carriers": {"median_free_path_nm": 190, "median_speed_km_per_s": 2.0, "median_lifetime_ps": 81, "percent_of_heat_capacity_that_carries_half_the_heat": 1.1}, "frequency_below_which_heat_is_carried_cm-1": {"50%": 41, "90%": 76}, "percent_of_heat_by_frequency_cm-1": {"0 to 20": 10, "20 to 30": 21, "30 to 40": 17, "40 to 50": 21, "50 to 60": 11, "60 to 70": 6, "70 to 80": 5, "80 to 90": 2, "90 to 100": 1, "over 100": 5}, "percent_of_heat_by_branch": {"1": 27, "2": 26, "3": 26, "4": 3, "5": 3, "6": 3, "7 to 24": 12}, "modes_that_carry_the_most_heat": [{"branch": 3, "at": "q = (0, 1/11, 0)", "equivalent_wavevectors": 2, "frequency_cm-1": 21, "speed_km_per_s": 4.1, "lifetime_ps": 380, "percent_of_heat": 2.9}, {"branch": 3, "at": "q = (1/11, 0, 0)", "equivalent_wavevectors": 2, "frequency_cm-1": 21, "speed_km_per_s": 4.0, "lifetime_ps": 380, "percent_of_heat": 2.7}, {"branch": 3, "at": "q = (1/11, 1/11, 0)", "equivalent_wavevectors": 4, "frequency_cm-1": 33, "speed_km_per_s": 4.3, "lifetime_ps": 180, "percent_of_heat": 2.6}, {"branch": 3, "at": "q = (0, 0, 1/5)", "equivalent_wavevectors": 2, "frequency_cm-1": 23, "speed_km_per_s": 4.1, "lifetime_ps": 280, "percent_of_heat": 2.4}, {"branch": 3, "at": "q = (1/11, 1/11, 1/5)", "equivalent_wavevectors": 8, "frequency_cm-1": 41, "speed_km_per_s": 4.3, "lifetime_ps": 82, "percent_of_heat": 2.2}, {"branch": 3, "at": "q = (0, 1/11, 1/5)", "equivalent_wavevectors": 4, "frequency_cm-1": 33, "speed_km_per_s": 4.2, "lifetime_ps": 140, "percent_of_heat": 2.0}, {"branch": 1, "at": "q = (0, 1/11, 1/5)", "equivalent_wavevectors": 4, "frequency_cm-1": 15, "speed_km_per_s": 2.0, "lifetime_ps": 450, "percent_of_heat": 1.4}, {"branch": 1, "at": "q = (1/11, 0, 1/5)", "equivalent_wavevectors": 4, "frequency_cm-1": 15, "speed_km_per_s": 2.0, "lifetime_ps": 430, "percent_of_heat": 1.4}], "heat_capacity_weighted_anharmonic_linewidth_percent_of_frequency": 0.69, "cubic_forces_at_classical_thermal_displacements_percent_of_harmonic": 18, "four_phonon_percent_of_heat_carrying_phonons_scattering": 14, "tunnelling_percent_of_conductivity": 1}, "structure": {"cell": {"a": 5.919, "b": 5.958, "c": 12.005}, "sites": [["Zn", "4c", 0, 0.25, 0.1041], ["Sn", "4c", 0, 0.25, 0.6178], ["Sb", "4a", 0.2104, 0, 0.25], ["P", "4b", 0.25, 0.487, 0]], "relaxed_in": "r²SCAN+rVV10", "starting_structure": "a calculated one from the Open Quantum Materials Database"}, "ground_state": {"method": "r²SCAN+rVV10", "program": "dft", "energy_above_hull_meV_per_atom": 56, "magnetic_order": "none"}, "notes_on_the_results": {"notes": ["The conductivity would be 17% higher without four-phonon scattering, and 1% lower in the relaxation-time approximation.", "Our own correction for the longest sound waves, which phono3py's mesh samples poorly, gives 11% of the conductivity.", "By the fitted force constants, the lowest optical mode at Γ is 60 cm⁻¹, with 43% of its kinetic energy on Sn, 25% on Zn, 21% on Sb and 11% on P; and the lowest mode of the waves that double the cell, at q = (1/2, 1/2, 0), is 40 cm⁻¹, with 58% of its kinetic energy on Sb, 27% on Sn and 14% on Zn.", "A separate calculation of its harmonic spectrum, by frozen waves, found no imaginary mode at its own wavevectors.", "The remaining notes are on the crystal's structure and ground state.", "In r²SCAN+rVV10, a gap as narrow as this crystal's is often half the real one, or less."]}, "run_times": {"this_property": ["Drawing of randomly displaced supercells: 2 s on 4 vCPUs (AMD EPYC).", "r²SCAN+rVV10 single point, 182 runs: from 12 s (32 atoms, 18 k-points) to 1.8 min (40 atoms, 60 k-points) on 16 vCPUs, summing to 79 min.", "phono3py and FourPhonon, phonon Boltzmann transport with three-phonon scattering and randomly sampled four-phonon processes, after a fit of force constants to given forces (8 atoms, 1,210 three-phonon q-points): 2.8 min on 16 vCPUs (Intel Xeon).", "Together these used 22 vCPU-hours."]}}